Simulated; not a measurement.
{"formula": "YFe5Ga7", "space_group": "Imm2", "property": "plasma frequency and Fermi velocity", "method": {"name": "r²SCAN", "program": "The DFT code and BoltzTraP2 26.3.1", "known_error": "In our tests on 28 metals, its plasma frequencies missed the measured ones by 13% in the median and were mostly too high, most of all in the magnets Fe and FeSn, at 1.7 and 2.6 times the measured."}, "notes": ["BoltzTraP2 interpolated the bands from 439 irreducible k-points. The sums over the Fermi surface are at 300 K, without spin–orbit coupling. The plasma frequency is Drude's, unscreened. All electrons are taken to have one mean free path λ, which isn't calculated. Correlations that make electrons heavier are left out.", "These are the figures of the magnetic order that is given, and can change much with that order.", "The remaining notes are on the crystal's structure and ground state.", "r²SCAN can give a metal moments that are too large, or that the real one lacks, and can choose the wrong order."], "values": {"plasma_frequency_eV": 3.37, "rms_fermi_velocity_1e5_m_per_s": 3.86, "resistivity_times_mean_free_path_1e-16_ohm_m2": 20.2, "lowest_plasma_frequency_eV": 3.12, "highest_plasma_frequency_eV": 3.81, "resistivity_times_mean_free_path_along_best_axis_1e-16_ohm_m2": 16.4, "resistivity_times_mean_free_path_along_worst_axis_1e-16_ohm_m2": 23.8, "spin_polarisation_of_current_percent": 53}, "structure": {"cell": {"a": 5.05, "b": 8.661, "c": 8.686}, "sites": [["Y", "2a", 0, 0, 0], ["Fe", "2b", 0, 0.5, 0.2618], ["Fe", "8e", 0.2481, 0.2498, 0.7534], ["Ga", "2a", 0, 0, 0.3405], ["Ga", "2a", 0, 0, 0.6696], ["Ga", "2b", 0, 0.5, 0.7338], ["Ga", "4d", 0, 0.2924, 0.4972], ["Ga", "4d", 0, 0.3418, 0.01]], "relaxed_in": "r²SCAN", "starting_structure": "a calculated one from the Alexandria database"}, "ground_state": {"method": "r²SCAN", "program": "dft", "energy_above_hull_meV_per_atom": 0, "magnetic_order": "ferromagnetic"}, "notes_on_the_results": {"notes": ["The plasma frequency is 3.81 eV along c, 3.12 along a and 3.12 along b, with a root mean square of 3.37.", "The resistivity times λ is 16.4 × 10⁻¹⁶ Ω m² along c, 21.9 along a and 23.8 along b, with a harmonic mean of 20.2.", "The mean plasma frequency is 2.95 eV for the majority spin and 1.63 eV for the minority spin, which add in squares. In these sums the two spins have 0.15 and 0.28 states per eV and atom, with root-mean-square velocities of 5.78 and 2.30 × 10⁵ m/s. With one relaxation time, the current's spin polarisation is 53%, in favour of the majority spin."]}, "run_times": {"this_property": ["r²SCAN single point with band energies, 5 runs (13 atoms, 576 k-points, spin-polarised): from 54 s (bands at 72 k-points) to 1.7 min (bands at 439 k-points) on 16 vCPUs (AMD EPYC), summing to 6.7 min.", "BoltzTraP2, band interpolation and Boltzmann transport, 3 runs (13 atoms, 14 bands): from 8 s (72 irreducible k-points) to 11 s (439 irreducible k-points) on 4 vCPUs (AMD EPYC), summing to 27 s.", "Together these used 1.8 vCPU-hours."]}}